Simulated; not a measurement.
{"formula": "MgSn2F6", "space_group": "P2_1/c", "property": "surface energy and band edges", "of": {"face": "(0 1 1)", "terminations": ["F, with Sn at 0.15 Å beneath it as cut", "F, with F at 0.26 Å and Sn at 0.47 Å beneath it as cut"]}, "method": {"name": "r²SCAN on a slab, with HSE06 for the band edges that are marked so", "program": "dft", "known_error": "In our tests on ten faces, ionisation energies were on average 0.4 eV off in HSE06 and 0.8 in r²SCAN, and up to 1.1 and 1.7 too low (MgO), and seven faces' affinities 0.3 and 0.4 eV off on average, and up to 0.9 and 1.2; the surface energy is untested."}, "notes": ["The band edges are the crystal's own, and leave out the face's states in the gap, which either side may hold.", "The cut breaks 3.3 Mg–F (1.97 to 1.98 Å) and 1.6 Sn–F (2.09 Å) bonds per nm², for the two new faces together.", "The slab's two sides differ, so its energy and stress are their means, and any pair of numbers is in the order of the terminations.", "The slab is bare and stoichiometric. A learned potential (PET-OMat) chose its cut and starting positions, from which r²SCAN relaxed it, with its middle held. A reconstruction may have been missed.", "The values leave out spin–orbit coupling.", "The remaining notes are on the crystal's structure and ground state.", "The gap of a halide in r²SCAN is typically 25 to 35% too narrow, by our tests."], "caution": "Some of these results are doubtful; see the notes after them.", "values": {"mean_surface_energy_J_per_m2": 0.35, "ionisation_energy_eV": [7.35, 6.46], "electron_affinity_eV": [2.81, 1.92], "ionisation_energy_hse06_eV": [7.77, 6.81], "electron_affinity_hse06_eV": [2.54, 1.58], "filled_surface_states_above_valence_top_eV": 0.23, "mean_tensile_surface_stress_averaged_over_directions_N_per_m": 0.1, "outer_atoms_move_out_from_slab_middle_A": [{"F": 0.22}, {"F": -0.55}]}, "structure": {"cell": {"a": 5.533, "b": 7.756, "c": 9.393, "beta": 124.01}, "sites": [["Mg", "2a", 0, 0, 0], ["Sn", "4e", 0.2648, 0.1197, 0.7411], ["F", "4e", 0.1799, 0.1169, 0.2239], ["F", "4e", 0.2978, 0.6848, 0.6088], ["F", "4e", 0.2715, 0.1313, 0.9657]], "relaxed_in": "r²SCAN", "starting_structure": "a calculated one from the Alexandria database", "slab": {"atoms": 54, "thickness_A": 16.5, "surface_cell": {"a": 5.53, "b": 10.99, "gamma": 91.5}}}, "ground_state": {"method": "r²SCAN", "program": "dft", "energy_above_hull_meV_per_atom": 27, "magnetic_order": "none"}, "notes_on_the_results": {"notes": ["Relaxing moves F atoms by up to 3.1 Å, so the values are of a face that has rearranged, and may no longer end as it was cut.", "Another cut of this face gives 0.3 J/m².", "The remaining notes are on the crystal's structure and ground state.", "An estimate puts this formula's other structure higher. It rests on a stored DFT result in the DFT code's r²SCAN+rVV10, shifted by a fit to the scale of the DFT code's r²SCAN. Only the shift depends on a structure that a learned potential relaxed."]}, "run_times": {"this_property": ["The learned potential PET-OMat, first guess at the structure, which DFT may not use (18 atoms): 13 s on 4 vCPUs (AMD EPYC).", "The learned potential PET-OMat, screening and relaxations of candidate slabs, 3 runs (at most 128 atoms): from 2.4 min (1 face) to 13 min (13 faces) on 16 vCPUs, summing to 18 min.", "r²SCAN relaxation in a fixed cell, 10 runs (cell with vacuum): from 30 s (36 atoms, 9 k-points, 5 steps) to 2.6 min (108 atoms, 6 k-points, 12 steps) on 16 vCPUs (Intel Xeon), summing to 8.9 min.", "r²SCAN single point, 14 runs: from 13 s (36 atoms, 8 k-points, cell with vacuum) to 64 s (108 atoms, 8 k-points, cell with vacuum) on 16 vCPUs (Intel Xeon), summing to 6.8 min.", "r²SCAN single point, 5 runs: from 11 s (18 atoms, 48 k-points) to 47 s (36 atoms, 6 k-points, cell with vacuum) on 4 vCPUs (Intel Xeon), summing to 2.2 min.", "r²SCAN single point with band energies, 5 runs (cell with vacuum): from 60 s (54 atoms, 8 k-points, bands at 22 k-points) to 3.0 min (108 atoms, 8 k-points, bands at 22 k-points) on 16 vCPUs (Intel Xeon), summing to 8.7 min.", "r²SCAN single point with band energies, 2 runs (18 atoms, bands at 1 k-point): 12 s (16 k-points) and 14 s (24 k-points) on 4 vCPUs (Intel Xeon).", "HSE06 single point with band energies (18 atoms, 16 k-points, bands at 6 k-points): 18 s on 16 vCPUs (Intel Xeon).", "HSE06 single point, 4 runs (36 atoms, 6 k-points, cell with vacuum): 66 s to 3.1 min each on 16 vCPUs (Intel Xeon), summing to 6.8 min.", "Together these used 13 vCPU-hours.", "These runs were for 5 cuts of its faces together."]}}